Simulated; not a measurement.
{"film": "amorphous In–Ga oxide (In:Ga = 2:1)", "defect": "one H in an oxygen vacancy", "method": "Plane-wave PAW DFT in VASP 6.6.1, with the potentials In_d, Ga_d_GW, Zn, O and H, at 450 eV, in a periodic amorphous cell of about 72 metal atoms, made self-consistent at the one k-point (¼, ¼, ¼). Each run begins with a rough one in PBEsol, which in a charged cell gives a BRMIX warning, as it starts from neutral atoms. Every run is a single point at a structure that r²SCAN relaxed in our DFT code, in a cell that a learned potential had quenched. A defect's structure is a minimum from a search about one site. It needn't be the lowest there, nor its charge the stable one. The cell has one defect for about 100 O, and a uniform background cancels any charge. Its O are matched to the perfect film's by the least movement, which also names any vacant site, and a distance from the defect is from the nearest of that site and its H. r²SCAN and LAK are meta-GGAs, and HSE06 is a screened hybrid. A shift is a core electron's binding energy, as XPS sees it, less its element's mean in the perfect cell. An initial-state shift has no hole, and is that of the depth of r²SCAN's 1s level, for the metals too. A shift with the hole comes from the cost in total energy of taking an electron from one atom's O 1s, In 3d, Ga 2p or Zn 2p shell and out of the cell, while the valence electrons relax, without spin, and the atoms and the other core electrons are held. That cost less the 1s level's depth is set against its mean over eight O, or two atoms of that metal, drawn at random from the perfect cell, and the difference is added to the initial-state shift. A defect's cell is aligned with the perfect one on the levels of the half of the atoms that lie furthest from the defect. The atoms described are any hydroxyl's O, the nearest metal to any H on metal and, where electrons are trapped, the nearby metal or pair of metals whose spheres gain most s electrons in r²SCAN. Beside an H, those must also match the metals that hold the electrons in our DFT code. If that leaves no O or no metal, the most changed one is added, which is that within 4 Å whose 1s level the defect moves most, up or down. In, Ga and Zn count as bonded to O within 2.65, 2.35 and 2.5 Å, and to H within 2.45, 2.2 and 2.25, and H to O within 1.3.", "film's_making": "The film is modelled by 8 cubic, periodic and stoichiometric cells of 180 atoms, with no surface and no hydrogen of their own. A learned potential cooled each from a melt, at 10 K/ps from 1,900 to 700 K, at no pressure. r²SCAN relaxed the cells to zero pressure, though a cube keeps a shear stress of about 1 GPa, and aged them: it put a vacancy (neutral, and +2) or a proton at each O, or a hydride beside each metal atom, relaxed, undid that and relaxed again, and kept any form that was over 0.04 eV lower with no O–O or metal–metal bond. A wider search can still find lower ones. A sputtered or ALD film isn't made so, and its structure may differ.", "known_errors": "An initial-state shift can have the wrong sign beside a defect: in our first 450 or so defects, r²SCAN's hole added 0.4 to 1.0 eV at a hydroxyl, and took 0.3 to 1.0 eV from a metal with trapped electrons, 0.2 ± 0.1 from a hydride's metal and 0.1 ± 0.2 from an O beside a vacancy. Beside a charged defect that was alone, with no free carriers, the shifts would be roughly 0.2 eV higher for each positive charge and lower for each negative one, which can be 100% of them, and that isn't added. The few drawn atoms leave the zero of the shifts with a hole unsure by about 0.04 eV, or 8% of a shift of 0.5 eV. In five defects' cells, a cutoff of 600 eV or four k-points moved r²SCAN's shifts by at most 0.01 eV, or 2% of their mean size. Between gases, such shifts were within about 5% of those of PySCF with all electrons, though each metal had only two or three gases. No larger cell was tried, and no second code has repeated a film.", "lab_check": "Against hydroxyls' measured O 1s shifts in eight crystalline hydroxides and oxyhydroxides, r²SCAN's were 14% (0.16 eV) off on average, mostly too small, which passes our bar of 25%. LAK's and HSE06's were 12% off. In amorphous InGaZnO₄, ZnGa₂O₄ and ZnAl₂O₄, seven separations of O 1s from a metal's line, less the same in that metal's own oxide, were 92% (0.23 eV) off in r²SCAN, which misses that bar, though the sources themselves scatter by 0.1 to 0.3 eV. The shifts of metal–metal bonds in GaSe and InSe had the right sign and were 33% too small, but are too few for a test. No shift at a vacancy or a hydride was checked.", "series": "XPS shifts: single H atoms in oxygen vacancies in amorphous In–Ga oxide (In:Ga = 2:1)", "cell": {"name": "cell 2, site 110", "atoms_with_no_defect": "In48 Ga24 O108", "side_Å": 13.15, "film's_density_g/cm³": 6.44}, "charge": "+1", "hydrogen_is": "H on metal", "metals_about_the_vacant_site_in_the_perfect_film": "In2Ga", "atoms_within_4_Å_of_the_defect_or_described_below,_by_their_numbers_in_this_cell,_xyz_in_Å": "the vacant site: -0.21 -0.08 -0.32; H 179: 0.00 0.00 0.00; In 36: -0.44 -0.93 1.51; In 26: 1.21 -1.16 -1.45; O 126: 0.19 -2.60 -0.41; O 177: -0.08 -0.49 -2.99; O 143: 1.82 1.01 -1.75; Ga 67: 0.81 2.38 -1.04; O 102: -0.22 2.73 0.42; O 125: -2.82 0.63 -0.97; O 86: 0.12 1.11 2.62; O 135: 1.54 -1.90 1.75; O 153: -2.31 0.41 1.93; Ga 65: -1.36 2.04 1.83; In 43: -2.13 -0.42 -2.76; O 85: -2.06 -2.27 1.03; O 171: 3.03 0.76 1.07; O 131: -2.64 -2.07 -1.63; In 17: -3.48 -0.98 0.22; O 114: 3.13 -1.30 -0.60; O 138: -0.30 2.65 -2.53; Ga 59: -1.52 -3.45 -0.47; In 25: 2.00 1.97 2.34; In 39: 0.90 1.12 -3.84; Ga 56: 1.25 -3.57 0.92; In 7: 3.74 0.74 -0.88; O 99: -0.53 -1.48 3.59", "about_this_form": ["The film doesn't go back once this defect is undone, so its changes include a lasting rearrangement."], "atoms": [{"line": "O 1s of atom 143", "is": "the most changed O within 4 Å", "neighbours_(and_how_many_O_each_metal_has)": "Ga at 1.84 Å (4 O), In at 2.13 Å (5 O), In at 2.28 Å (5 O), In at 2.29 Å (6 O)", "from_the_defect_Å": 2.7, "in_the_perfect_film": "Ga at 1.88 Å (4 O), In at 2.13 Å (5 O), In at 2.32 Å (6 O), In at 2.35 Å (6 O)", "moved_from_there_Å": 0.21, "initial-state_shift_in_r²SCAN_eV": 0.5, "of_which_the_change_from_the_perfect_film_eV": 0.42, "shift_with_the_hole_eV": {"r²SCAN": 0.48, "LAK": 0.48, "HSE06": 0.5}}, {"line": "In 3d of atom 36", "is": "the nearest metal to an H on metal", "neighbours": "O at 2.15, 2.16, 2.22, 2.33, 2.38 and 2.63 Å; H at 1.82 Å; nearest metal Ga at 3.12 Å", "from_the_defect_Å": 1.82, "in_the_perfect_film": "O at 2.10, 2.14, 2.15, 2.17, 2.28 and 2.29 Å; nearest metal Ga at 3.06 Å", "moved_from_there_Å": 0.12, "initial-state_shift_in_r²SCAN_eV": -0.12, "of_which_the_change_from_the_perfect_film_eV": 0.25, "shift_with_the_hole_eV": {"r²SCAN": -0.3, "LAK": -0.29, "HSE06": -0.35}}], "other_atoms_within_4_Å": {"columns": "the atom (and its neighbours), its distance from the defect in Å, its initial-state shift in r²SCAN, and the change in that from the perfect film, in eV", "rows": ["In 26 (5 O and 1 H, was 6 O) 2.11 -0.23 0.35", "O 126 (In2Ga2, was InGa2) 2.56 -0.61 0.14", "O 177 (In3) 2.70 0.00 0.04", "Ga 67 (4 O) 2.72 0.37 0.27", "O 102 (InGa2, was In2Ga2) 2.77 0.41 0.00", "O 125 (In2Ga) 2.79 0.08 -0.01", "O 86 (In3Ga) 2.84 0.12 -0.01", "O 135 (In3Ga) 3.01 -0.09 -0.15", "O 153 (In2Ga2) 3.04 0.07 -0.18", "Ga 65 (5 O) 3.06 0.17 -0.09", "In 43 (5 O) 3.12 0.14 -0.12", "O 85 (In2Ga) 3.18 -0.58 -0.07", "O 171 (In3) 3.30 -0.52 -0.07", "O 131 (In2Ga2) 3.41 0.02 -0.03", "In 17 (6 O) 3.44 0.15 -0.14", "O 114 (In4) 3.44 -0.58 0.01", "O 138 (In3Ga) 3.51 0.11 -0.22", "Ga 59 (6 O) 3.63 -0.31 0.00", "In 25 (5 O, was 6 O) 3.65 -0.12 0.02", "In 39 (6 O) 3.88 0.42 0.04", "Ga 56 (5 O) 3.89 -0.33 0.02", "In 7 (5 O) 3.92 -0.18 -0.11", "O 99 (In4) 3.92 -0.15 0.04"]}, "initial-state_shifts_in_r²SCAN_of_the_cell's_107_O": {"mean_change_from_the_perfect_film_of_the_14_within_4_Å_eV": -0.01, "greatest_eV": {"here": 0.84, "at_the_same_sites_in_the_perfect_film": 0.73}, "number_over_+0.8_eV": {"here": 1, "at_the_same_sites_in_the_perfect_film": 0}}, "rough_addition_to_the_shifts_beside_the_defect_if_it_were_alone,_with_no_background_or_free_carriers,_as_a_point_charge_in_the_film's_calculated_static_permittivity_eV": 0.17, "mean_seconds_for_one_hole_on_16_vCPUs,_with_the_last_two_starting_from_r²SCAN's_orbitals": {"the start in PBEsol": 291, "r²SCAN": 466, "LAK": 651, "HSE06": 2934}, "run_times": ["r²SCAN ground state, with core levels and field gradients, in VASP, 2 runs (180 atoms): 876 to 943 s each on 16 vCPUs (AMD EPYC).", "single points with a core hole in r²SCAN, then LAK, then HSE06, in VASP, 2 runs (180 atoms): 3,753 to 4,932 s each on 16 vCPUs (AMD EPYC, Intel Xeon).", "LAK ground state, with core levels and field gradients, in VASP (180 atoms): 903 s on 16 vCPUs (AMD EPYC).", "HSE06 ground state, with core levels and field gradients, in VASP (180 atoms): 2,676 s on 16 vCPUs (AMD EPYC)."]}